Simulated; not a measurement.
{"material": "amorphous La₀.₇Hf₀.₃O₁.₄₁N₀.₁₆ on 4H-SiC", "family": "amorphous insulators on GaN and silicon carbide", "design": {"channel": "4H-SiC", "host": "La", "guest": "Hf", "share": 0.3, "nitrogen": 0.1}, "what": "one periodic stack of amorphous La₀.₇Hf₀.₃O₁.₄₁N₀.₁₆ and 4H-SiC(0001), with two interfaces", "formula": "Hf10La24C120H24N6O59Si120", "method": "Quenched from the melt with the learned potential PET-MAD, and partly relaxed in r²SCAN with the channel's inner planes held. The barriers use this stack's line-up, HSE06 edges for the channel, and dielectric-dependent PBE0 edges for the vibrating glass. The channel is two mirrored halves, whose backs are capped with hydrogen and face each other across a gap.", "check_against_measurements": {"summary": "Barriers for holes were compared with 18 photoemission values from three groups, mostly of simple oxides on GaN. A change of insulator within one group's values was 0.63 eV off, against 1.03 eV for predicting no change, but among the metal oxides alone it was hardly better than predicting no change. Barriers for electrons failed the same check (1.6 eV off, no better than no change), and oxynitrides, the interface's own dipole and the other properties are unchecked.", "properties": {"barrier for holes": {"bar": "missed, with an error in a change of 0.63 eV, where 0.5 was allowed and predicting no change gives 1.03", "least_change_taken_as_resolved": "0.65 eV"}}, "failed": {"barrier for electrons": "an error in a change of 1.63 eV, against a bar of 0.50 and 1.60 for predicting no change"}}, "known_limit": "Against 12 measured cases on GaN and SiC, ten of this method's conduction edges were within about 0.8 eV, as often high as low. MgO's was about 3 eV too low, and that of an oxide of Al and Ti 1.5 eV too high. So a change in the barrier for electrons between insulators was no better than predicting none.", "caveats": ["By our own rule, a cell is partly crystallised if its cations' strongest Bragg peak is over half a perfect crystal's. Glassy ones have 0.15 to 0.4 of it, and some lie between.", "The hybrid's gaps of these glasses can miss those of real films by about 2 eV either way. Silica's is 9.9 eV against a measured 8.9 (Afanas'ev and Stesmans, 2000), and MgO's barriers on GaN are 2.3 eV for holes and 0.1 for electrons, against a measured 1.2 and 2.8 (Supardan and colleagues, 2019)."], "quench_ps": 13.8, "partly_crystallised": false, "strongest_bragg_peak_of_the_cations": 0.442, "barriers_ev": {"electrons": 0.055, "holes": 1.409}, "r2scan_gap_at_one_k_point_ev": 1.801, "largest_force_left_ev_angstrom": 0.077, "structure_from_learned_potential": {"lattice_angstrom": [[9.228, 5.328, 0.0], [-9.228, 5.328, 0.0], [0.0, 0.0, 45.16]], "sites_fractional": [["Si", 0.9995, 0.5003, 0.6051], ["Si", 0.1611, 0.8294, 0.6083], ["Si", 0.001, 0.0019, 0.6051], ["Si", 0.1654, 0.3301, 0.6069], ["Si", 0.3202, 0.658, 0.6083], ["Si", 0.3312, 0.1646, 0.606], ["Si", 0.4955, 0.4957, 0.608], ["Si", 0.669, 0.8316, 0.6078], ["Si", 0.4989, 0.9946, 0.6088], ["Si", 0.6673, 0.3275, 0.6078], ["Si", 0.8298, 0.663, 0.6055], ["Si", 0.8325, 0.1636, 0.6079], ["C", 0.1632, 0.6677, 0.592], ["C", 0.331, 0.9956, 0.5942], ["C", 0.1676, 0.1669, 0.5914], ["C", 0.3311, 0.4976, 0.5932], ["C", 0.4964, 0.827, 0.5947], ["C", 0.5008, 0.3317, 0.5935], ["C", 0.6624, 0.6624, 0.593], ["C", 0.832, 0.9989, 0.5925], ["C", 0.6646, 0.1613, 0.5935], ["C", 0.8302, 0.496, 0.5925], ["C", 0.9981, 0.8311, 0.5926], ["C", 0.999, 0.3316, 0.5933], ["Si", 0.1661, 0.6672, 0.5508], ["Si", 0.3328, 0.9988, 0.5518], ["Si", 0.1671, 0.1671, 0.5506], ["Si", 0.3334, 0.4998, 0.5515], ["Si", 0.4993, 0.8322, 0.5522], ["Si", 0.5003, 0.3334, 0.5515], ["Si", 0.6653, 0.6659, 0.5513], ["Si", 0.8325, 0.9998, 0.5511], ["Si", 0.6659, 0.1652, 0.5516], ["Si", 0.8329, 0.4991, 0.5509], ["Si", 0.0001, 0.833, 0.5511], ["Si", 0.9998, 0.3332, 0.5513], ["C", 0.1667, 0.5, 0.5372], ["C", 0.3333, 0.8333, 0.5372], ["C", 0.1667, 1.0, 0.5372], ["C", 0.3333, 0.3333, 0.5372], ["C", 0.5, 0.6667, 0.5372], ["C", 0.5, 0.1667, 0.5372], ["C", 0.6667, 0.5, 0.5372], ["C", 0.8333, 0.8333, 0.5372], ["C", 0.6667, 1.0, 0.5372], ["C", 0.8333, 0.3333, 0.5372], ["C", 0.0, 0.6667, 0.5372], ["C", 0.0, 0.1667, 0.5372], ["Si", 0.1667, 0.5, 0.4953], ["Si", 0.3333, 0.8333, 0.4953], ["Si", 0.1667, 1.0, 0.4953], ["Si", 0.3333, 0.3333, 0.4953], ["Si", 0.5, 0.6667, 0.4953], ["Si", 0.5, 0.1667, 0.4953], ["Si", 0.6667, 0.5, 0.4953], ["Si", 0.8333, 0.8333, 0.4953], ["Si", 0.6667, 1.0, 0.4953], ["Si", 0.8333, 0.3333, 0.4953], ["Si", 0.0, 0.6667, 0.4953], ["Si", 0.0, 0.1667, 0.4953], ["C", 0.1667, 0.6667, 0.4813], ["C", 0.3333, 0.0, 0.4813], ["C", 0.1667, 0.1667, 0.4813], ["C", 0.3333, 0.5, 0.4813], ["C", 0.5, 0.8333, 0.4813], ["C", 0.5, 0.3333, 0.4813], ["C", 0.6667, 0.6667, 0.4813], ["C", 0.8333, 0.0, 0.4813], ["C", 0.6667, 0.1667, 0.4813], ["C", 0.8333, 0.5, 0.4813], ["C", 0.0, 0.8333, 0.4813], ["C", 0.0, 0.3333, 0.4813], ["Si", 0.1667, 0.6667, 0.4395], ["Si", 0.3333, 0.0, 0.4395], ["Si", 0.1667, 0.1667, 0.4395], ["Si", 0.3333, 0.5, 0.4395], ["Si", 0.5, 0.8333, 0.4395], ["Si", 0.5, 0.3333, 0.4395], ["Si", 0.6667, 0.6667, 0.4395], ["Si", 0.8333, 0.0, 0.4395], ["Si", 0.6667, 0.1667, 0.4395], ["Si", 0.8333, 0.5, 0.4395], ["Si", 0.0, 0.8333, 0.4395], ["Si", 0.0, 0.3333, 0.4395], ["C", 1.0, 0.5, 0.4257], ["C", 0.1667, 0.8333, 0.4257], ["C", 0.0, 0.0, 0.4257], ["C", 0.1667, 0.3333, 0.4257], ["C", 0.3333, 0.6667, 0.4257], ["C", 0.3333, 0.1667, 0.4257], ["C", 0.5, 0.5, 0.4257], ["C", 0.6667, 0.8333, 0.4257], ["C", 0.5, 1.0, 0.4257], ["C", 0.6667, 0.3333, 0.4257], ["C", 0.8333, 0.6667, 0.4257], ["C", 0.8333, 0.1667, 0.4257], ["Si", 1.0, 0.5, 0.3838], ["Si", 0.1667, 0.8333, 0.3838], ["Si", 0.0, 0.0, 0.3838], ["Si", 0.1667, 0.3333, 0.3838], ["Si", 0.3333, 0.6667, 0.3838], ["Si", 0.3333, 0.1667, 0.3838], ["Si", 0.5, 0.5, 0.3838], ["Si", 0.6667, 0.8333, 0.3838], ["Si", 0.5, 1.0, 0.3838], ["Si", 0.6667, 0.3333, 0.3838], ["Si", 0.8333, 0.6667, 0.3838], ["Si", 0.8333, 0.1667, 0.3838], ["C", 0.1667, 0.6667, 0.3698], ["C", 0.3333, 0.0, 0.3698], ["C", 0.1667, 0.1667, 0.3698], ["C", 0.3333, 0.5, 0.3698], ["C", 0.5, 0.8333, 0.3698], ["C", 0.5, 0.3333, 0.3698], ["C", 0.6667, 0.6667, 0.3698], ["C", 0.8333, 0.0, 0.3698], ["C", 0.6667, 0.1667, 0.3698], ["C", 0.8333, 0.5, 0.3698], ["C", 0.0, 0.8333, 0.3698], ["C", 0.0, 0.3333, 0.3698], ["H", 0.1667, 0.6667, 0.3461], ["H", 0.3333, 0.0, 0.3461], ["H", 0.1667, 0.1667, 0.3461], ["H", 0.3333, 0.5, 0.3461], ["H", 0.5, 0.8333, 0.3461], ["H", 0.5, 0.3333, 0.3461], ["H", 0.6667, 0.6667, 0.3461], ["H", 0.8333, 0.0, 0.3461], ["H", 0.6667, 0.1667, 0.3461], ["H", 0.8333, 0.5, 0.3461], ["H", 0.0, 0.8333, 0.3461], ["H", 0.0, 0.3333, 0.3461], ["Si", 0.9996, 0.5027, 0.002], ["Si", 0.1676, 0.8355, 0.9982], ["Si", 0.0033, 0.0097, 0.0003], ["Si", 0.1698, 0.3436, 0.0006], ["Si", 0.3388, 0.6717, 0.0009], ["Si", 0.3325, 0.1712, 0.9983], ["Si", 0.5004, 0.5043, 0.9988], ["Si", 0.6704, 0.8383, 0.0006], ["Si", 0.5051, 0.0035, 0.9984], ["Si", 0.6656, 0.3357, 0.9997], ["Si", 0.8298, 0.6648, 0.0005], ["Si", 0.8378, 0.1735, 0.0003], ["C", 0.1694, 0.6705, 0.0134], ["C", 0.3354, 0.0031, 0.0118], ["C", 0.1695, 0.1736, 0.0139], ["C", 0.3376, 0.506, 0.0145], ["C", 0.5038, 0.8385, 0.0139], ["C", 0.5001, 0.3365, 0.0128], ["C", 0.6668, 0.6699, 0.0139], ["C", 0.835, 0.0046, 0.0141], ["C", 0.6677, 0.1704, 0.0133], ["C", 0.8314, 0.5005, 0.0146], ["C", 0.0001, 0.8362, 0.0124], ["C", 0.0016, 0.3378, 0.015], ["Si", 0.1674, 0.6676, 0.0557], ["Si", 0.3338, 0.0006, 0.0548], ["Si", 0.1674, 0.1679, 0.0556], ["Si", 0.3343, 0.501, 0.0559], ["Si", 0.5007, 0.8344, 0.0558], ["Si", 0.4997, 0.3337, 0.0552], ["Si", 0.6664, 0.6671, 0.0558], ["Si", 0.8336, 0.0007, 0.0559], ["Si", 0.6665, 0.1673, 0.0555], ["Si", 0.8324, 0.4996, 0.0562], ["Si", 0.0002, 0.834, 0.0552], ["Si", 0.0002, 0.3338, 0.0562], ["C", 0.1667, 0.5, 0.0696], ["C", 0.3333, 0.8333, 0.0696], ["C", 0.1667, 1.0, 0.0696], ["C", 0.3333, 0.3333, 0.0696], ["C", 0.5, 0.6667, 0.0696], ["C", 0.5, 0.1667, 0.0696], ["C", 0.6667, 0.5, 0.0696], ["C", 0.8333, 0.8333, 0.0696], ["C", 0.6667, 1.0, 0.0696], ["C", 0.8333, 0.3333, 0.0696], ["C", 0.0, 0.6667, 0.0696], ["C", 0.0, 0.1667, 0.0696], ["Si", 0.1667, 0.5, 0.1115], ["Si", 0.3333, 0.8333, 0.1115], ["Si", 0.1667, 1.0, 0.1115], ["Si", 0.3333, 0.3333, 0.1115], ["Si", 0.5, 0.6667, 0.1115], ["Si", 0.5, 0.1667, 0.1115], ["Si", 0.6667, 0.5, 0.1115], ["Si", 0.8333, 0.8333, 0.1115], ["Si", 0.6667, 1.0, 0.1115], ["Si", 0.8333, 0.3333, 0.1115], ["Si", 0.0, 0.6667, 0.1115], ["Si", 0.0, 0.1667, 0.1115], ["C", 0.1667, 0.6667, 0.1255], ["C", 0.3333, 0.0, 0.1255], ["C", 0.1667, 0.1667, 0.1255], ["C", 0.3333, 0.5, 0.1255], ["C", 0.5, 0.8333, 0.1255], ["C", 0.5, 0.3333, 0.1255], ["C", 0.6667, 0.6667, 0.1255], ["C", 0.8333, 0.0, 0.1255], ["C", 0.6667, 0.1667, 0.1255], ["C", 0.8333, 0.5, 0.1255], ["C", 0.0, 0.8333, 0.1255], ["C", 0.0, 0.3333, 0.1255], ["Si", 0.1667, 0.6667, 0.1673], ["Si", 0.3333, 0.0, 0.1673], ["Si", 0.1667, 0.1667, 0.1673], ["Si", 0.3333, 0.5, 0.1673], ["Si", 0.5, 0.8333, 0.1673], ["Si", 0.5, 0.3333, 0.1673], ["Si", 0.6667, 0.6667, 0.1673], ["Si", 0.8333, 0.0, 0.1673], ["Si", 0.6667, 0.1667, 0.1673], ["Si", 0.8333, 0.5, 0.1673], ["Si", 0.0, 0.8333, 0.1673], ["Si", 0.0, 0.3333, 0.1673], ["C", 1.0, 0.5, 0.1811], ["C", 0.1667, 0.8333, 0.1811], ["C", 0.0, 0.0, 0.1811], ["C", 0.1667, 0.3333, 0.1811], ["C", 0.3333, 0.6667, 0.1811], ["C", 0.3333, 0.1667, 0.1811], ["C", 0.5, 0.5, 0.1811], ["C", 0.6667, 0.8333, 0.1811], ["C", 0.5, 1.0, 0.1811], ["C", 0.6667, 0.3333, 0.1811], ["C", 0.8333, 0.6667, 0.1811], ["C", 0.8333, 0.1667, 0.1811], ["Si", 1.0, 0.5, 0.223], ["Si", 0.1667, 0.8333, 0.223], ["Si", 0.0, 0.0, 0.223], ["Si", 0.1667, 0.3333, 0.223], ["Si", 0.3333, 0.6667, 0.223], ["Si", 0.3333, 0.1667, 0.223], ["Si", 0.5, 0.5, 0.223], ["Si", 0.6667, 0.8333, 0.223], ["Si", 0.5, 1.0, 0.223], ["Si", 0.6667, 0.3333, 0.223], ["Si", 0.8333, 0.6667, 0.223], ["Si", 0.8333, 0.1667, 0.223], ["C", 0.1667, 0.6667, 0.237], ["C", 0.3333, 0.0, 0.237], ["C", 0.1667, 0.1667, 0.237], ["C", 0.3333, 0.5, 0.237], ["C", 0.5, 0.8333, 0.237], ["C", 0.5, 0.3333, 0.237], ["C", 0.6667, 0.6667, 0.237], ["C", 0.8333, 0.0, 0.237], ["C", 0.6667, 0.1667, 0.237], ["C", 0.8333, 0.5, 0.237], ["C", 0.0, 0.8333, 0.237], ["C", 0.0, 0.3333, 0.237], ["H", 0.1667, 0.6667, 0.2607], ["H", 0.3333, 0.0, 0.2607], ["H", 0.1667, 0.1667, 0.2607], ["H", 0.3333, 0.5, 0.2607], ["H", 0.5, 0.8333, 0.2607], ["H", 0.5, 0.3333, 0.2607], ["H", 0.6667, 0.6667, 0.2607], ["H", 0.8333, 0.0, 0.2607], ["H", 0.6667, 0.1667, 0.2607], ["H", 0.8333, 0.5, 0.2607], ["H", 0.0, 0.8333, 0.2607], ["H", 0.0, 0.3333, 0.2607], ["O", 0.9066, 0.8233, 0.7427], ["O", 0.9529, 0.6523, 0.6927], ["N", 0.1174, 0.7043, 0.8557], ["La", 0.1251, 0.0422, 0.7428], ["La", 0.8178, 0.2096, 0.6895], ["La", 0.9068, 0.8106, 0.7964], ["La", 0.1018, 0.5667, 0.8083], ["O", 0.2725, 0.7612, 0.7003], ["O", 0.5666, 0.8565, 0.9061], ["O", 0.2385, 0.4739, 0.8254], ["O", 0.6839, 0.707, 0.7014], ["N", 0.6612, 0.8394, 0.775], ["O", 0.4918, 0.3777, 0.9011], ["O", 0.1868, 0.0421, 0.9065], ["O", 0.3443, 0.0265, 0.7395], ["O", 0.7068, 0.1775, 0.9094], ["La", 0.9157, 0.5565, 0.7404], ["Hf", 0.1689, 0.9179, 0.8704], ["O", 0.9891, 0.5037, 0.9657], ["O", 0.3546, 0.6815, 0.9641], ["O", 0.1887, 0.2884, 0.8722], ["La", 0.4665, 0.6199, 0.8002], ["O", 0.8153, 0.6463, 0.9643], ["La", 0.333, 0.9768, 0.8051], ["O", 0.328, 0.1741, 0.9621], ["Hf", 0.7378, 0.8647, 0.7334], ["La", 0.6763, 0.4816, 0.6774], ["O", 0.0325, 0.4428, 0.699], ["Hf", 0.1194, 0.6273, 0.6724], ["O", 0.8748, 0.0303, 0.9074], ["La", 0.1825, 0.2291, 0.8178], ["O", 0.818, 0.0467, 0.8372], ["O", 0.7862, 0.6397, 0.8372], ["O", 0.0158, 0.3832, 0.9119], ["La", 0.5172, 0.2799, 0.7454], ["La", 0.3536, 0.0189, 0.6775], ["O", 0.3312, 0.463, 0.6999], ["O", 0.3294, 0.1665, 0.6422], ["La", 0.3936, 0.8328, 0.7461], ["O", 0.6806, 0.328, 0.6437], ["O", 0.58, 0.902, 0.7138], ["Hf", 0.5044, 0.6749, 0.9356], ["O", 0.8384, 0.1672, 0.6436], ["La", 0.7519, 0.8353, 0.8699], ["La", 0.919, 0.8498, 0.6741], ["Hf", 0.9052, 0.5928, 0.8667], ["O", 0.5735, 0.1593, 0.7881], ["O", 0.8391, 0.5161, 0.9106], ["La", 0.9674, 0.8389, 0.9343], ["O", 0.0063, 0.0247, 0.9642], ["O", 0.154, 0.1198, 0.6956], ["O", 0.6682, 0.3423, 0.9616], ["O", 0.4977, 0.9915, 0.6452], ["La", 0.3828, 0.7818, 0.8652], ["O", 0.0104, 0.0108, 0.6403], ["O", 0.3466, 0.5673, 0.9042], ["O", 0.2738, 0.8487, 0.9042], ["O", 0.6826, 0.8293, 0.6436], ["La", 0.1695, 0.6313, 0.93], ["O", 0.4541, 0.2726, 0.6949], ["La", 0.6568, 0.3801, 0.8176], ["N", 0.5092, 0.5167, 0.9608], ["La", 0.4116, 0.0819, 0.9261], ["La", 0.9051, 0.2434, 0.8696], ["O", 0.0972, 0.7686, 0.7804], ["O", 0.3764, 0.7902, 0.8104], ["O", 0.1613, 0.8267, 0.9617], ["Hf", 0.8463, 0.3432, 0.9377], ["O", 0.1328, 0.9857, 0.8302], ["O", 0.1508, 0.821, 0.6455], ["O", 0.2929, 0.2728, 0.7672], ["Hf", 0.7154, 0.0172, 0.934], ["Hf", 0.2935, 0.3015, 0.6722], ["O", 0.9713, 0.3827, 0.7697], ["O", 0.4846, 0.4846, 0.6449], ["O", 0.9506, 0.8047, 0.8826], ["O", 0.1738, 0.3672, 0.9654], ["O", 0.5159, 0.658, 0.8528], ["La", 0.7964, 0.1058, 0.787], ["O", 0.7171, 0.5022, 0.7729], ["O", 0.8242, 0.6565, 0.6413], ["O", 0.8768, 0.0812, 0.7283], ["La", 0.4825, 0.7103, 0.675], ["O", 0.3808, 0.0044, 0.8544], ["N", 0.8657, 0.4104, 0.8426], ["La", 0.1603, 0.3901, 0.7373], ["O", 0.1673, 0.32, 0.6426], ["O", 0.6802, 0.678, 0.9135], ["Hf", 0.6464, 0.493, 0.9331], ["O", 0.6697, 0.8436, 0.9633], ["O", 0.7296, 0.3486, 0.7167], ["Hf", 0.3952, 0.447, 0.8716], ["O", 0.4375, 0.376, 0.8326], ["N", 0.8404, 0.1826, 0.9627], ["O", 0.5216, 0.0047, 0.9618], ["O", 0.2949, 0.5958, 0.7626], ["La", 0.1379, 0.225, 0.9274], ["N", 0.2755, 0.634, 0.6447], ["O", 0.9957, 0.0658, 0.7854]]}, "structure_after_r2scan": {"lattice_angstrom": [[9.228, 5.328, 0.0], [-9.228, 5.328, 0.0], [0.0, 0.0, 45.16]], "sites_fractional": [["Si", 0.9992, 0.4974, 0.5988], ["Si", 0.1611, 0.8307, 0.6085], ["Si", 0.0006, 0.0018, 0.6049], ["Si", 0.1669, 0.3289, 0.6069], ["Si", 0.3204, 0.6563, 0.6085], ["Si", 0.3318, 0.164, 0.6058], ["Si", 0.496, 0.4951, 0.608], ["Si", 0.669, 0.831, 0.6077], ["Si", 0.4989, 0.9942, 0.6089], ["Si", 0.6663, 0.3263, 0.6078], ["Si", 0.8307, 0.6647, 0.6057], ["Si", 0.8307, 0.1622, 0.6078], ["C", 0.1633, 0.6675, 0.5921], ["C", 0.3311, 0.995, 0.5942], ["C", 0.1677, 0.1661, 0.5914], ["C", 0.3312, 0.4968, 0.5932], ["C", 0.496, 0.8264, 0.5949], ["C", 0.5012, 0.3314, 0.5935], ["C", 0.663, 0.6619, 0.5931], ["C", 0.8316, 0.9987, 0.5925], ["C", 0.6643, 0.1612, 0.5935], ["C", 0.8309, 0.496, 0.5927], ["C", 0.9982, 0.8311, 0.5927], ["C", 0.9991, 0.3298, 0.5932], ["Si", 0.1669, 0.6681, 0.5502], ["Si", 0.3327, 0.9988, 0.5518], ["Si", 0.1676, 0.167, 0.5506], ["Si", 0.3339, 0.4997, 0.5516], ["Si", 0.4994, 0.8318, 0.5523], ["Si", 0.5002, 0.333, 0.5516], ["Si", 0.6653, 0.666, 0.5514], ["Si", 0.832, 0.9994, 0.5512], ["Si", 0.6654, 0.1647, 0.5517], ["Si", 0.8323, 0.4993, 0.5502], ["Si", 0.0001, 0.8333, 0.5511], ["Si", 0.9999, 0.3319, 0.5504], ["C", 0.1667, 0.5, 0.5372], ["C", 0.3333, 0.8333, 0.5372], ["C", 0.1667, 1.0, 0.5372], ["C", 0.3333, 0.3333, 0.5372], ["C", 0.5, 0.6667, 0.5372], ["C", 0.5, 0.1667, 0.5372], ["C", 0.6667, 0.5, 0.5372], ["C", 0.8333, 0.8333, 0.5372], ["C", 0.6667, 1.0, 0.5372], ["C", 0.8333, 0.3333, 0.5372], ["C", 0.0, 0.6667, 0.5372], ["C", 0.0, 0.1667, 0.5372], ["Si", 0.1667, 0.5, 0.4953], ["Si", 0.3333, 0.8333, 0.4953], ["Si", 0.1667, 1.0, 0.4953], ["Si", 0.3333, 0.3333, 0.4953], ["Si", 0.5, 0.6667, 0.4953], ["Si", 0.5, 0.1667, 0.4953], ["Si", 0.6667, 0.5, 0.4953], ["Si", 0.8333, 0.8333, 0.4953], ["Si", 0.6667, 1.0, 0.4953], ["Si", 0.8333, 0.3333, 0.4953], ["Si", 0.0, 0.6667, 0.4953], ["Si", 0.0, 0.1667, 0.4953], ["C", 0.1667, 0.6667, 0.4813], ["C", 0.3333, 0.0, 0.4813], ["C", 0.1667, 0.1667, 0.4813], ["C", 0.3333, 0.5, 0.4813], ["C", 0.5, 0.8333, 0.4813], ["C", 0.5, 0.3333, 0.4813], ["C", 0.6667, 0.6667, 0.4813], ["C", 0.8333, 0.0, 0.4813], ["C", 0.6667, 0.1667, 0.4813], ["C", 0.8333, 0.5, 0.4813], ["C", 0.0, 0.8333, 0.4813], ["C", 0.0, 0.3333, 0.4813], ["Si", 0.1667, 0.6667, 0.4395], ["Si", 0.3333, 0.0, 0.4395], ["Si", 0.1667, 0.1667, 0.4395], ["Si", 0.3333, 0.5, 0.4395], ["Si", 0.5, 0.8333, 0.4395], ["Si", 0.5, 0.3333, 0.4395], ["Si", 0.6667, 0.6667, 0.4395], ["Si", 0.8333, 0.0, 0.4395], ["Si", 0.6667, 0.1667, 0.4395], ["Si", 0.8333, 0.5, 0.4395], ["Si", 0.0, 0.8333, 0.4395], ["Si", 0.0, 0.3333, 0.4395], ["C", 1.0, 0.5, 0.4257], ["C", 0.1667, 0.8333, 0.4257], ["C", 0.0, 0.0, 0.4257], ["C", 0.1667, 0.3333, 0.4257], ["C", 0.3333, 0.6667, 0.4257], ["C", 0.3333, 0.1667, 0.4257], ["C", 0.5, 0.5, 0.4257], ["C", 0.6667, 0.8333, 0.4257], ["C", 0.5, 1.0, 0.4257], ["C", 0.6667, 0.3333, 0.4257], ["C", 0.8333, 0.6667, 0.4257], ["C", 0.8333, 0.1667, 0.4257], ["Si", 1.0, 0.5, 0.3838], ["Si", 0.1667, 0.8333, 0.3838], ["Si", 0.0, 0.0, 0.3838], ["Si", 0.1667, 0.3333, 0.3838], ["Si", 0.3333, 0.6667, 0.3838], ["Si", 0.3333, 0.1667, 0.3838], ["Si", 0.5, 0.5, 0.3838], ["Si", 0.6667, 0.8333, 0.3838], ["Si", 0.5, 1.0, 0.3838], ["Si", 0.6667, 0.3333, 0.3838], ["Si", 0.8333, 0.6667, 0.3838], ["Si", 0.8333, 0.1667, 0.3838], ["C", 0.1667, 0.6667, 0.3698], ["C", 0.3333, 0.0, 0.3698], ["C", 0.1667, 0.1667, 0.3698], ["C", 0.3333, 0.5, 0.3698], ["C", 0.5, 0.8333, 0.3698], ["C", 0.5, 0.3333, 0.3698], ["C", 0.6667, 0.6667, 0.3698], ["C", 0.8333, 0.0, 0.3698], ["C", 0.6667, 0.1667, 0.3698], ["C", 0.8333, 0.5, 0.3698], ["C", 0.0, 0.8333, 0.3698], ["C", 0.0, 0.3333, 0.3698], ["H", 0.1667, 0.6667, 0.3461], ["H", 0.3333, 0.0, 0.3461], ["H", 0.1667, 0.1667, 0.3461], ["H", 0.3333, 0.5, 0.3461], ["H", 0.5, 0.8333, 0.3461], ["H", 0.5, 0.3333, 0.3461], ["H", 0.6667, 0.6667, 0.3461], ["H", 0.8333, 0.0, 0.3461], ["H", 0.6667, 0.1667, 0.3461], ["H", 0.8333, 0.5, 0.3461], ["H", 0.0, 0.8333, 0.3461], ["H", 0.0, 0.3333, 0.3461], ["Si", 0.9996, 0.5012, 0.0022], ["Si", 0.1668, 0.8335, 0.9984], ["Si", 0.0029, 0.0079, 0.0005], ["Si", 0.1696, 0.3422, 0.0008], ["Si", 0.3383, 0.67, 0.0012], ["Si", 0.3323, 0.1697, 0.9984], ["Si", 0.5004, 0.503, 0.9993], ["Si", 0.6698, 0.8368, 0.0011], ["Si", 0.5047, 0.0022, 0.9985], ["Si", 0.6657, 0.3342, 0.0003], ["Si", 0.8297, 0.6638, 0.0009], ["Si", 0.8374, 0.1718, 0.0005], ["C", 0.1691, 0.669, 0.0136], ["C", 0.3349, 0.0016, 0.0119], ["C", 0.1692, 0.1722, 0.0139], ["C", 0.3371, 0.5045, 0.0147], ["C", 0.5032, 0.8373, 0.0141], ["C", 0.4999, 0.335, 0.0131], ["C", 0.667, 0.669, 0.0142], ["C", 0.8349, 0.0032, 0.0142], ["C", 0.6675, 0.1691, 0.0136], ["C", 0.8319, 0.4997, 0.0147], ["C", 0.9999, 0.8351, 0.0126], ["C", 0.0015, 0.3365, 0.0152], ["Si", 0.1674, 0.6672, 0.0557], ["Si", 0.3337, 0.0002, 0.0547], ["Si", 0.1674, 0.1677, 0.0556], ["Si", 0.3343, 0.5007, 0.056], ["Si", 0.5006, 0.8342, 0.0558], ["Si", 0.4997, 0.3334, 0.0553], ["Si", 0.6664, 0.6669, 0.0558], ["Si", 0.8335, 0.0005, 0.0559], ["Si", 0.6664, 0.167, 0.0555], ["Si", 0.8324, 0.4993, 0.0562], ["Si", 1.0, 0.8337, 0.0552], ["Si", 0.0001, 0.3335, 0.0562], ["C", 0.1667, 0.5, 0.0696], ["C", 0.3333, 0.8333, 0.0696], ["C", 0.1667, 1.0, 0.0696], ["C", 0.3333, 0.3333, 0.0696], ["C", 0.5, 0.6667, 0.0696], ["C", 0.5, 0.1667, 0.0696], ["C", 0.6667, 0.5, 0.0696], ["C", 0.8333, 0.8333, 0.0696], ["C", 0.6667, 1.0, 0.0696], ["C", 0.8333, 0.3333, 0.0696], ["C", 0.0, 0.6667, 0.0696], ["C", 0.0, 0.1667, 0.0696], ["Si", 0.1667, 0.5, 0.1115], ["Si", 0.3333, 0.8333, 0.1115], ["Si", 0.1667, 1.0, 0.1115], ["Si", 0.3333, 0.3333, 0.1115], ["Si", 0.5, 0.6667, 0.1115], ["Si", 0.5, 0.1667, 0.1115], ["Si", 0.6667, 0.5, 0.1115], ["Si", 0.8333, 0.8333, 0.1115], ["Si", 0.6667, 1.0, 0.1115], ["Si", 0.8333, 0.3333, 0.1115], ["Si", 0.0, 0.6667, 0.1115], ["Si", 0.0, 0.1667, 0.1115], ["C", 0.1667, 0.6667, 0.1255], ["C", 0.3333, 0.0, 0.1255], ["C", 0.1667, 0.1667, 0.1255], ["C", 0.3333, 0.5, 0.1255], ["C", 0.5, 0.8333, 0.1255], ["C", 0.5, 0.3333, 0.1255], ["C", 0.6667, 0.6667, 0.1255], ["C", 0.8333, 0.0, 0.1255], ["C", 0.6667, 0.1667, 0.1255], ["C", 0.8333, 0.5, 0.1255], ["C", 0.0, 0.8333, 0.1255], ["C", 0.0, 0.3333, 0.1255], ["Si", 0.1667, 0.6667, 0.1673], ["Si", 0.3333, 0.0, 0.1673], ["Si", 0.1667, 0.1667, 0.1673], ["Si", 0.3333, 0.5, 0.1673], ["Si", 0.5, 0.8333, 0.1673], ["Si", 0.5, 0.3333, 0.1673], ["Si", 0.6667, 0.6667, 0.1673], ["Si", 0.8333, 0.0, 0.1673], ["Si", 0.6667, 0.1667, 0.1673], ["Si", 0.8333, 0.5, 0.1673], ["Si", 0.0, 0.8333, 0.1673], ["Si", 0.0, 0.3333, 0.1673], ["C", 1.0, 0.5, 0.1811], ["C", 0.1667, 0.8333, 0.1811], ["C", 0.0, 0.0, 0.1811], ["C", 0.1667, 0.3333, 0.1811], ["C", 0.3333, 0.6667, 0.1811], ["C", 0.3333, 0.1667, 0.1811], ["C", 0.5, 0.5, 0.1811], ["C", 0.6667, 0.8333, 0.1811], ["C", 0.5, 1.0, 0.1811], ["C", 0.6667, 0.3333, 0.1811], ["C", 0.8333, 0.6667, 0.1811], ["C", 0.8333, 0.1667, 0.1811], ["Si", 1.0, 0.5, 0.223], ["Si", 0.1667, 0.8333, 0.223], ["Si", 0.0, 0.0, 0.223], ["Si", 0.1667, 0.3333, 0.223], ["Si", 0.3333, 0.6667, 0.223], ["Si", 0.3333, 0.1667, 0.223], ["Si", 0.5, 0.5, 0.223], ["Si", 0.6667, 0.8333, 0.223], ["Si", 0.5, 1.0, 0.223], ["Si", 0.6667, 0.3333, 0.223], ["Si", 0.8333, 0.6667, 0.223], ["Si", 0.8333, 0.1667, 0.223], ["C", 0.1667, 0.6667, 0.237], ["C", 0.3333, 0.0, 0.237], ["C", 0.1667, 0.1667, 0.237], ["C", 0.3333, 0.5, 0.237], ["C", 0.5, 0.8333, 0.237], ["C", 0.5, 0.3333, 0.237], ["C", 0.6667, 0.6667, 0.237], ["C", 0.8333, 0.0, 0.237], ["C", 0.6667, 0.1667, 0.237], ["C", 0.8333, 0.5, 0.237], ["C", 0.0, 0.8333, 0.237], ["C", 0.0, 0.3333, 0.237], ["H", 0.1667, 0.6667, 0.2607], ["H", 0.3333, 0.0, 0.2607], ["H", 0.1667, 0.1667, 0.2607], ["H", 0.3333, 0.5, 0.2607], ["H", 0.5, 0.8333, 0.2607], ["H", 0.5, 0.3333, 0.2607], ["H", 0.6667, 0.6667, 0.2607], ["H", 0.8333, 0.0, 0.2607], ["H", 0.6667, 0.1667, 0.2607], ["H", 0.8333, 0.5, 0.2607], ["H", 0.0, 0.8333, 0.2607], ["H", 0.0, 0.3333, 0.2607], ["O", 0.9063, 0.8228, 0.7448], ["O", 0.9616, 0.6605, 0.6937], ["N", 0.118, 0.6957, 0.8573], ["La", 0.1253, 0.0433, 0.7425], ["La", 0.812, 0.2019, 0.6898], ["La", 0.9155, 0.812, 0.798], ["La", 0.1026, 0.5647, 0.8086], ["O", 0.2871, 0.7671, 0.7006], ["O", 0.5675, 0.8519, 0.9065], ["O", 0.2349, 0.46, 0.8197], ["O", 0.6848, 0.7098, 0.7019], ["N", 0.6489, 0.8494, 0.7723], ["O", 0.4901, 0.3666, 0.9027], ["O", 0.1873, 0.0399, 0.9062], ["O", 0.3463, 0.0263, 0.74], ["O", 0.7055, 0.1743, 0.9101], ["La", 0.9141, 0.5541, 0.7408], ["Hf", 0.1701, 0.911, 0.8712], ["O", 0.9889, 0.4994, 0.9659], ["O", 0.3548, 0.6791, 0.9644], ["O", 0.1914, 0.2915, 0.8721], ["La", 0.4675, 0.6182, 0.7994], ["O", 0.8146, 0.644, 0.9647], ["La", 0.3344, 0.9703, 0.8057], ["O", 0.3278, 0.1717, 0.9622], ["Hf", 0.7457, 0.871, 0.7327], ["La", 0.6787, 0.4836, 0.6774], ["O", 0.0344, 0.4468, 0.6998], ["Hf", 0.1297, 0.636, 0.6748], ["O", 0.8744, 0.0263, 0.9079], ["La", 0.1874, 0.2237, 0.8181], ["O", 0.8115, 0.0356, 0.8384], ["O", 0.7887, 0.635, 0.8378], ["O", 0.0152, 0.3787, 0.9122], ["La", 0.5165, 0.2794, 0.7456], ["La", 0.3577, 0.0236, 0.6779], ["O", 0.3292, 0.4595, 0.7], ["O", 0.3328, 0.1678, 0.6419], ["La", 0.4157, 0.8458, 0.7462], ["O", 0.6839, 0.3322, 0.6437], ["O", 0.6006, 0.9257, 0.7115], ["Hf", 0.5043, 0.6724, 0.9364], ["O", 0.8406, 0.1711, 0.6435], ["La", 0.7515, 0.8277, 0.8708], ["La", 0.9259, 0.8549, 0.6739], ["Hf", 0.9058, 0.5856, 0.8674], ["O", 0.5756, 0.1525, 0.7885], ["O", 0.8421, 0.5147, 0.9114], ["La", 0.9684, 0.835, 0.9349], ["O", 0.0059, 0.0211, 0.9643], ["O", 0.1648, 0.108, 0.694], ["O", 0.6686, 0.3394, 0.9622], ["O", 0.498, 0.9912, 0.6452], ["La", 0.3873, 0.7803, 0.8662], ["O", 0.0106, 0.0118, 0.6401], ["O", 0.3476, 0.5627, 0.9052], ["O", 0.2743, 0.8467, 0.9051], ["O", 0.6823, 0.8286, 0.6436], ["La", 0.1696, 0.6256, 0.9304], ["O", 0.4591, 0.2774, 0.6949], ["La", 0.6567, 0.3757, 0.818], ["N", 0.5096, 0.5142, 0.9614], ["La", 0.4144, 0.0842, 0.9261], ["La", 0.9048, 0.2368, 0.8705], ["O", 0.0961, 0.7644, 0.7819], ["O", 0.3744, 0.7829, 0.812], ["O", 0.1582, 0.8215, 0.962], ["Hf", 0.8458, 0.3403, 0.9381], ["O", 0.1318, 0.9762, 0.8304], ["O", 0.1508, 0.8195, 0.6457], ["O", 0.2951, 0.2687, 0.7674], ["Hf", 0.715, 0.0141, 0.9345], ["Hf", 0.296, 0.3015, 0.6717], ["O", 0.971, 0.3883, 0.7695], ["O", 0.4849, 0.4848, 0.6451], ["O", 0.9519, 0.7985, 0.8831], ["O", 0.1749, 0.3655, 0.9655], ["O", 0.5125, 0.6483, 0.8529], ["La", 0.7923, 0.1046, 0.7893], ["O", 0.7091, 0.4976, 0.7735], ["O", 0.8288, 0.657, 0.6415], ["O", 0.899, 0.0815, 0.7252], ["La", 0.4862, 0.7142, 0.6748], ["O", 0.3816, 0.0002, 0.8549], ["N", 0.8652, 0.4036, 0.843], ["La", 0.163, 0.395, 0.738], ["O", 0.1676, 0.319, 0.6426], ["O", 0.6774, 0.6705, 0.9137], ["Hf", 0.6467, 0.4895, 0.9343], ["O", 0.6694, 0.8414, 0.9637], ["O", 0.7301, 0.3484, 0.7168], ["Hf", 0.3997, 0.4408, 0.8731], ["O", 0.4395, 0.3662, 0.8345], ["N", 0.8402, 0.1797, 0.9628], ["O", 0.5214, 0.0034, 0.9619], ["O", 0.3043, 0.6055, 0.7614], ["La", 0.1377, 0.2211, 0.9281], ["N", 0.2715, 0.632, 0.6449], ["O", 0.9943, 0.0657, 0.7864]]}, "definitions": "The barrier for holes is the channel's valence edge less the insulator's, and that for electrons is the insulator's conduction edge less the channel's. By our own rule, the glass's valence edge passes over one filled level for every 20 anions, which in oxides usually puts it 0.2 to 0.7 eV under the highest, and with nitrogen can put it further. Its conduction edge passes over up to as many empty levels that are spread over fewer than ten atoms.", "run_times": ["r²SCAN and HSE06 on the channel's crystal (8 atoms): 8 s on 16 vCPUs (Intel Xeon).", "melt, quench and vibrations of the glass with PET-MAD, 6 runs (95 atoms): 1,809 to 1,897 s each on 4 vCPUs (AMD EPYC).", "r²SCAN relaxation of the glass in the DFT code, 6 runs (95 atoms): 233 to 1,600 s each on 16 vCPUs (AMD EPYC, Intel Xeon).", "levels of the glass in the DFT code, once with HSE06 and twice with dielectric-dependent PBE0, 6 runs (95 atoms): 340 to 609 s each on 16 vCPUs (AMD EPYC, Intel Xeon).", "melt and quench of the insulator on the channel with PET-MAD, 10 runs (267 atoms): 984 to 2,404 s each on 16 vCPUs (AMD EPYC).", "r²SCAN relaxation of the stack in the DFT code, 10 runs (363 atoms): 242 to 751 s each on 16 vCPUs (AMD EPYC, Intel Xeon)."]}